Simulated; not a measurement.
{"formula": "C15H24Cl2FeN24O8", "space_group": "R3", "property": "Bader charges", "method": {"name": "r²SCAN+rVV10, with Bader's analysis of the density", "program": "our DFT code", "known_error": "In our tests on over 100 crystals, our DFT code's and VASP's mean charges of an element differed by 0.01 e in the median, and by about 0.3 e at most, in perchlorates, where our DFT code's match a calculation with all the electrons."}, "notes": ["Sites are numbered by element in the order of the structure's list, and are given only where an element's atoms differ by 0.05 e or more.", "A Bader charge is not an oxidation state: in a salt it's usually smaller, and in an alloy it also counts how the atoms share the space.", "Our own script averages the atoms' charges, and gives any maximum of the density on a bond between two like atoms of a non-metal or metalloid to those atoms.", "The remaining notes are on the crystal's structure and ground state.", "The gap in r²SCAN+rVV10 is typically 20 to 30% too narrow, by our tests."], "caution": "The crystal's structure or ground state is in some doubt; see the notes after the results.", "structure": {"cell": {"a": 11.263, "c": 19.298}, "sites": [["Fe", "3a", 0, 0, 0.0047], ["C", "9b", 0.0405, 0.7534, 0.4824], ["C", "9b", 0.0531, 0.5412, 0.6085], ["C", "9b", 0.1395, 0.3631, 0.2019], ["C", "9b", 0.1336, 0.3836, 0.731], ["C", "9b", 0.1946, 0.1426, 0.51], ["O", "3a", 0, 0, 0.2542], ["O", "3a", 0, 0, 0.7781], ["O", "9b", 0.0307, 0.1341, 0.3547], ["O", "9b", 0.1312, 0.1089, 0.6776], ["N", "9b", 0.0014, 0.3775, 0.4484], ["N", "9b", 0.0172, 0.8658, 0.9474], ["N", "9b", 0.0559, 0.2791, 0.1444], ["N", "9b", 0.0742, 0.6845, 0.5362], ["N", "9b", 0.0812, 0.1898, 0.1148], ["N", "9b", 0.1053, 0.7557, 0.8929], ["N", "9b", 0.1446, 0.0068, 0.0634], ["N", "9b", 0.1932, 0.7411, 0.5678], ["H", "9b", 0.0122, 0.4992, 0.3626], ["H", "9b", 0.01, 0.4495, 0.6394], ["H", "9b", 0.0395, 0.5161, 0.9068], ["H", "9b", 0.0209, 0.6744, 0.1072], ["H", "9b", 0.0326, 0.5292, 0.13], ["H", "9b", 0.0845, 0.4109, 0.2238], ["H", "9b", 0.1364, 0.0725, 0.4681], ["H", "9b", 0.1261, 0.1239, 0.5538], ["Cl", "3a", 0, 0, 0.3286], ["Cl", "3a", 0, 0, 0.7036]], "relaxed_in": "r²SCAN+rVV10", "starting_structure": "a measured one from the Crystallography Open Database"}, "values": {"mean_charges_e": {"Fe": 1.3, "C": 0.55, "O": -1.05, "N": -0.43, "H": 0.11, "Cl": 3.26}, "charges_of_unlike_sites_e": {"C1": 0.33, "C2": 1.06, "C3": 0.32, "C4": 1.03, "C5": 0.01, "N1": -0.64, "N2": -0.72, "N3": -0.33, "N4": -0.33, "N5": -0.03, "N6": -0.65, "N7": -0.71, "N8": -0.05, "H1": 0.18, "H2": 0.16, "H3": 0.13, "H4": 0.09, "H5": 0.13, "H6": 0.08, "H7": 0.07, "H8": 0.06}, "mean_basin_volumes_Å3": {"Fe": 8.1, "C": 8.3, "O": 18.2, "N": 11.3, "H": 5.6, "Cl": 5.5}}, "ground_state": {"method": "r²SCAN+rVV10", "program": "our DFT code", "energy_above_hull_meV_per_atom": 527, "magnetic_order": "none"}, "notes_on_the_results": {"notes": ["The remaining notes are on the crystal's structure and ground state.", "Its volume ends 8% smaller than in the measured structure from which it began.", "An atom of Fe has a shortest bond of 1.95 Å, against 2.20 in the starting structure. So it may have ended in a lower spin state than the real crystal's, and then the structure, moments and gap aren't the real one's."]}, "run_times": {"this_property": ["Our DFT code, r²SCAN+rVV10 single point with Bader charges (74 atoms, 4×4×4 k-mesh): 50 s on 16 vCPUs (AMD EPYC)."]}}